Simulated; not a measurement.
{"material": "amorphous SiO₂/largely crystalline HfO₂ with an oxide layer of 75% Pr and 25% Zr", "family": "dipole layers between amorphous silica and largely crystalline hafnia", "design": {"dopant": "Zr", "codopant": "Pr", "share": 75}, "added_cations_1e14_per_cm2": {"Pr": 5.44, "Zr": 1.81}, "method": "Learned potentials made this structure. NEP89 quenched the two films, and PET-MAD relaxed them, and then, with every mass set to 25 u, melted the middle of the stack at 5000 K, held it at 3200 K for 4.5 ps, cooled it to 1400 K in 9 ps and then to 100 K, and relaxed it. r²SCAN in our DFT code at 500 eV (PAW, Γ point, dipole correction) then relaxed it for up to 12 steps, towards 0.12 eV/Å. Atoms tagged 0 stayed where the potentials put them, and those tagged 2 moved as one body. The undoped stacks' and crystalline oxides' values were calculated beforehand in our DFT code, with the same PAW files. A threshold shift is the vacuum step of a blank, which is the same stack with a layer of HfO₂, less this stack's. The learned potential is poor for open 4f shells, so it melted La in place of Pr, and only the DFT relaxation tells the two apart. There Pr is trivalent, with its 4f electrons held in the core, so their levels are left out of the gap.", "check_against_measurements": "This method missed its check: for six elements, differences between mean shifts were 0.32 V off, where 0.25 was allowed and predicting no change gives 0.44. That supports a large change's direction, and not its size. The other quantities are unchecked. No measured shift was compared for Pr. No measured shift was compared for Zr.", "limits": "There is no silicon channel, gate metal or fixed charge, and the layer was put at the interface by hand. The potentials have no explicit long-range electrostatics. PET-MAD's energies favour large dipoles more than r²SCAN's do, so it probably exaggerates differences between layers. The slab's free faces can set its gap. The melt's height is fixed by an assumed volume for each oxide, which the added thickness mostly repeats.", "note": "This is one small glass. Its step scatters from glass to glass by 0.6 to 1.2 V, depending on the layer, so only the mean of many is a prediction. A state's shares are as our DFT code divides it among the atoms, and another division would give other shares.", "caution": "Some of these results are doubtful; see the notes after them.", "zero_of_the_shifts": "The blank only adds HfO₂ to HfO₂, which should shift nothing, yet its vacuum step lies 0.26 ± 0.05 V from that of the stack with no layer, for an unknown cause. So the zero of these shifts is unsure by about that much, and those from the blank were mostly more negative than the measured ones.", "threshold_shift_of_all_cells_V": {"mean": -0.411, "standard_error": 0.062, "cells": 128, "mean_from_the_stack_with_no_layer": -0.146}, "r2SCAN": {"vacuum_step_hafnia_less_silica_eV": -1.787, "slab_gap_eV": 4.37, "highest_filled_state_shares": {"O": 0.95, "Si": 0.02, "Hf": 0.01, "Pr": 0.02, "Zr": 0.0}, "lowest_empty_state_shares": {"O": 0.4, "Si": 0.0, "Hf": 0.6, "Pr": 0.0, "Zr": 0.0}, "threshold_shift_V": -0.157, "largest_force_left_eV_per_angstrom": 0.11, "dopants": {"Pr": {"effective_coordination_number": 6.17, "oxygen_bond_angstrom": 2.465, "share_of_its_oxygens_on_Si": 0.71, "share_of_its_oxygens_on_Hf": 0.32}, "Zr": {"effective_coordination_number": 4.44, "oxygen_bond_angstrom": 2.043, "share_of_its_oxygens_on_Si": 0.6, "share_of_its_oxygens_on_Hf": 0.2}}, "Si_O_Si_bridges": 38, "oxygens_on_one_Si": 20, "O_O_bonds": 0}, "structure_from_the_learned_potentials": {"cell_angstrom": [10.5, 10.5, 29.0], "elements": "O O O O O Si Si O Si Si Si Si O O O O O O Si O O O Si O Si Si O Si Si O O O O O O Si O O O O Si O O O O Si Si Si O O O Si Si Si O O O O O O O Si O O O Si O O Si Si O O Hf Hf O Hf Hf O Hf O O O O O Hf O O O O Hf O O Hf Hf Hf Hf Hf O Hf O O Hf Hf O O O O O O O O Hf O O Hf O Hf O O O O O Hf O O Hf O O O O O Hf O O O O Hf O Hf O O O Hf O O O Pr O Zr O O O Pr O O Zr O Pr Pr Pr Pr O O O O", "tags": "111000101010110100111100010011000101110011101011010100111101110001110000212121122211121111122121111122212111222222222221211111122122211121121222111111111111111111111", "positions_angstrom": [[7.403, 0.548, 9.796], [0.916, 7.991, 9.21], [10.093, 9.615, 13.33], [3.056, 2.138, 5.183], [9.836, 2.84, 7.476], [6.588, 8.017, 8.432], [6.948, 7.786, 16.681], [6.633, 6.939, 7.228], [2.549, 8.204, 9.145], [5.746, 5.693, 6.74], [7.015, 1.053, 11.299], [9.728, 3.36, 5.921], [10.364, 1.293, 12.007], [6.059, 1.824, 14.536], [7.892, 8.933, 8.278], [2.163, 4.423, 16.623], [4.562, 0.267, 6.35], [6.863, 2.815, 7.416], [7.684, 6.561, 10.56], [1.867, 6.013, 12.706], [7.36, 4.979, 10.39], [6.422, 7.432, 9.928], [1.737, 2.535, 6.017], [1.404, 1.349, 7.093], [3.181, 6.99, 6.596], [0.004, 6.678, 9.513], [0.522, 5.616, 8.425], [4.098, 9.515, 7.217], [9.563, 10.358, 12.017], [10.03, 5.024, 13.381], [2.936, 9.624, 8.368], [5.341, 8.984, 8.106], [10.031, 4.957, 6.047], [9.489, 9.76, 10.474], [1.696, 6.51, 6.195], [1.043, 2.07, 11.149], [4.173, 6.866, 13.823], [0.61, 6.323, 18.185], [3.284, 7.019, 8.23], [5.412, 4.876, 8.102], [6.787, 3.01, 15.368], [0.631, 1.799, 9.577], [5.452, 4.314, 12.18], [1.871, 3.975, 6.785], [0.961, 3.657, 11.576], [6.883, 3.196, 5.821], [2.764, 6.086, 14.03], [0.611, 5.126, 12.174], [3.531, 8.483, 6.094], [2.984, 4.464, 14.278], [0.426, 2.668, 5.061], [2.213, 3.462, 15.381], [5.512, 3.273, 8.216], [0.095, 1.511, 8.048], [8.895, 6.905, 9.515], [7.903, 7.893, 15.356], [3.127, 8.162, 10.618], [0.138, 6.052, 10.974], [6.562, 4.777, 5.692], [7.387, 2.614, 11.515], [5.49, 0.758, 11.705], [8.586, 10.128, 9.125], [9.449, 0.382, 7.951], [4.343, 6.039, 6.016], [8.344, 2.953, 5.213], [6.415, 3.824, 10.993], [5.554, 3.036, 9.811], [7.726, 6.99, 12.092], [0.892, 5.282, 6.887], [4.426, 1.811, 5.974], [4.299, 2.592, 7.397], [5.72, 2.302, 5.126], [7.505, 1.509, 23.509], [0.506, 2.336, 19.818], [2.252, 0.366, 23.928], [0.593, 7.682, 19.832], [4.005, 1.516, 23.509], [5.929, 9.102, 20.16], [9.356, 10.334, 18.268], [2.25, 5.62, 23.936], [0.502, 2.769, 21.93], [9.252, 8.059, 23.878], [9.289, 3.855, 20.334], [3.953, 8.922, 18.459], [4.043, 2.381, 19.816], [5.757, 0.366, 23.932], [2.296, 6.562, 20.067], [8.3, 2.381, 15.704], [2.281, 1.296, 20.003], [7.492, 2.713, 19.866], [9.194, 9.175, 20.146], [0.5, 5.295, 22.122], [4.0, 6.77, 23.506], [2.286, 10.267, 18.499], [9.253, 9.427, 22.4], [5.602, 4.901, 18.099], [7.604, 7.705, 19.917], [5.927, 1.374, 19.794], [9.468, 5.011, 18.545], [6.24, 6.346, 16.647], [9.25, 5.618, 23.939], [0.502, 1.512, 23.509], [5.754, 9.43, 22.403], [4.007, 0.929, 18.215], [5.752, 5.622, 23.936], [5.575, 8.968, 14.107], [7.978, 8.081, 17.93], [2.231, 3.829, 20.28], [7.505, 0.044, 22.111], [5.752, 2.808, 23.883], [9.253, 2.804, 23.892], [2.252, 9.433, 22.4], [2.249, 8.061, 23.872], [0.501, 8.021, 21.919], [7.503, 6.766, 23.508], [0.501, 0.048, 22.114], [9.252, 4.176, 22.417], [7.512, 2.767, 21.93], [5.749, 8.062, 23.878], [3.928, 6.176, 18.185], [4.003, 8.022, 21.92], [9.092, 1.419, 19.627], [2.287, 4.982, 18.558], [2.099, 9.149, 20.25], [2.395, 9.71, 16.379], [5.633, 10.28, 18.478], [0.455, 3.715, 18.394], [7.507, 8.016, 21.922], [4.001, 5.294, 22.123], [0.586, 0.949, 18.176], [4.006, 0.048, 22.116], [5.752, 4.182, 22.414], [2.254, 2.807, 23.884], [9.677, 9.996, 16.19], [7.437, 0.31, 17.692], [5.727, 3.887, 20.242], [0.501, 6.768, 23.506], [5.862, 3.634, 16.504], [4.112, 7.491, 19.765], [9.251, 0.361, 23.93], [0.48, 8.883, 18.214], [7.504, 5.294, 22.122], [2.25, 4.18, 22.413], [4.004, 2.769, 21.927], [0.663, 2.975, 15.006], [3.962, 3.69, 18.369], [6.531, 6.36, 13.869], [9.397, 5.368, 16.443], [3.816, 8.66, 15.238], [2.972, 2.066, 15.082], [6.005, 6.539, 19.563], [5.818, 9.002, 16.667], [4.215, 2.427, 13.028], [3.017, 9.693, 13.798], [7.968, 0.219, 12.371], [9.41, 4.033, 15.017], [2.15, 7.084, 15.186], [10.483, 7.677, 16.2], [7.534, 10.361, 15.008], [4.477, 9.154, 11.99], [1.14, 0.435, 14.759], [7.384, 4.265, 14.439], [9.243, 6.521, 19.922], [7.599, 4.183, 18.426], [2.46, 1.55, 11.708]]}, "structure_after_r2SCAN": {"cell_angstrom": [10.5, 10.5, 29.0], "elements": "O O O O O Si Si O Si Si Si Si O O O O O O Si O O O Si O Si Si O Si Si O O O O O O Si O O O O Si O O O O Si Si Si O O O Si Si Si O O O O O O O Si O O O Si O O Si Si O O Hf Hf O Hf Hf O Hf O O O O O Hf O O O O Hf O O Hf Hf Hf Hf Hf O Hf O O Hf Hf O O O O O O O O Hf O O Hf O Hf O O O O O Hf O O Hf O O O O O Hf O O O O Hf O Hf O O O Hf O O O Pr O Zr O O O Pr O O Zr O Pr Pr Pr Pr O O O O", "tags": "111000101010110100111100010011000101110011101011010100111101110001110000212121122211121111122121111122212111222222222221211111122122211121121222111111111111111111111", "positions_angstrom": [[7.493, 0.498, 9.752], [0.988, 7.947, 9.319], [10.188, 9.437, 13.199], [3.056, 2.138, 5.183], [9.836, 2.84, 7.476], [6.588, 8.017, 8.432], [7.482, 7.002, 16.499], [6.633, 6.939, 7.228], [2.617, 8.212, 9.194], [5.746, 5.693, 6.74], [7.059, 0.793, 11.274], [9.728, 3.36, 5.921], [10.331, 1.218, 11.941], [6.327, 1.163, 14.181], [7.892, 8.933, 8.278], [2.581, 3.736, 16.385], [4.562, 0.267, 6.35], [6.863, 2.815, 7.416], [7.691, 6.433, 10.549], [2.271, 5.667, 12.438], [7.415, 4.828, 10.422], [6.433, 7.332, 9.891], [1.737, 2.535, 6.017], [1.404, 1.349, 7.093], [3.181, 6.99, 6.596], [0.069, 6.637, 9.582], [0.522, 5.616, 8.425], [4.098, 9.515, 7.217], [9.656, 10.235, 11.922], [10.47, 4.836, 13.484], [2.936, 9.624, 8.368], [5.341, 8.984, 8.106], [10.031, 4.957, 6.047], [9.595, 9.654, 10.385], [1.696, 6.51, 6.195], [1.062, 1.947, 11.111], [4.517, 6.246, 13.786], [1.051, 5.391, 17.991], [3.284, 7.019, 8.23], [5.412, 4.876, 8.102], [7.148, 2.278, 14.985], [0.659, 1.7, 9.55], [5.543, 4.097, 12.226], [1.871, 3.975, 6.785], [0.939, 3.541, 11.398], [6.883, 3.196, 5.821], [3.058, 5.529, 13.834], [0.836, 4.98, 12.099], [3.531, 8.483, 6.094], [3.12, 3.88, 13.969], [0.426, 2.668, 5.061], [2.503, 2.826, 15.119], [5.512, 3.273, 8.216], [0.095, 1.511, 8.048], [8.94, 6.839, 9.594], [8.377, 7.108, 15.137], [3.286, 8.175, 10.62], [0.204, 6.015, 11.059], [6.562, 4.777, 5.692], [7.307, 2.367, 11.526], [5.56, 0.273, 11.527], [8.656, 10.081, 9.097], [9.449, 0.382, 7.951], [4.343, 6.039, 6.016], [8.344, 2.953, 5.213], [6.454, 3.65, 10.987], [5.539, 2.975, 9.8], [7.549, 6.898, 12.066], [0.892, 5.282, 6.887], [4.426, 1.811, 5.974], [4.299, 2.592, 7.397], [5.72, 2.302, 5.126], [8.023, 0.499, 23.28], [1.016, 1.398, 19.598], [2.77, -0.644, 23.699], [1.076, 6.743, 19.592], [4.522, 0.506, 23.279], [6.408, 8.137, 19.939], [9.854, 9.421, 18.081], [2.767, 4.609, 23.707], [1.02, 1.759, 21.701], [9.77, 7.049, 23.649], [9.788, 2.876, 20.101], [4.443, 8.012, 18.164], [4.537, 1.474, 19.587], [6.275, -0.645, 23.703], [2.789, 5.614, 19.832], [8.641, 1.611, 15.313], [2.785, 0.345, 19.798], [7.995, 1.688, 19.613], [9.732, 8.193, 19.949], [1.018, 4.284, 21.892], [4.518, 5.759, 23.277], [2.783, 9.368, 18.297], [9.771, 8.417, 22.17], [6.101, 4.005, 17.872], [8.11, 6.753, 19.692], [6.392, 0.418, 19.684], [9.948, 4.035, 18.34], [6.752, 5.574, 16.466], [9.768, 4.607, 23.71], [1.019, 0.502, 23.28], [6.271, 8.42, 22.174], [4.526, 0.036, 18.019], [6.27, 4.611, 23.706], [5.956, 8.409, 14.066], [8.564, 7.25, 17.72], [2.752, 2.866, 20.056], [8.023, -0.966, 21.882], [6.269, 1.797, 23.654], [9.771, 1.794, 23.662], [2.769, 8.423, 22.171], [2.767, 7.05, 23.643], [1.019, 7.01, 21.69], [8.021, 5.756, 23.279], [1.019, -0.963, 21.884], [9.77, 3.166, 22.188], [8.029, 1.757, 21.701], [6.266, 7.052, 23.649], [4.431, 5.269, 17.971], [4.521, 7.011, 21.691], [9.636, 0.436, 19.512], [2.786, 4.08, 18.356], [2.658, 8.154, 20.02], [2.855, 9.098, 16.205], [6.133, 9.393, 18.31], [0.973, 2.782, 18.17], [8.025, 7.006, 21.693], [4.519, 4.283, 21.894], [1.072, 0.046, 17.972], [4.523, -0.963, 21.887], [6.27, 3.171, 22.184], [2.772, 1.797, 23.654], [10.142, 9.166, 16.004], [7.95, -0.436, 17.597], [6.238, 2.928, 20.006], [1.018, 5.758, 23.276], [6.29, 2.945, 16.158], [4.587, 6.6, 19.509], [9.769, -0.65, 23.7], [1.0, 7.975, 17.994], [8.022, 4.283, 21.893], [2.767, 3.17, 22.183], [4.522, 1.759, 21.697], [0.971, 2.281, 14.793], [4.453, 2.785, 18.118], [6.78, 5.659, 13.842], [9.745, 4.506, 16.286], [4.19, 8.072, 15.043], [3.309, 1.463, 14.826], [6.52, 5.613, 19.321], [6.418, 8.24, 16.539], [4.409, 1.946, 12.812], [3.377, 9.048, 13.596], [8.044, -0.061, 12.285], [9.752, 3.359, 14.729], [2.406, 6.459, 15.006], [10.805, 6.758, 16.028], [8.012, 9.645, 14.81], [5.086, 8.501, 11.862], [1.52, -0.25, 14.652], [7.775, 3.564, 14.098], [9.702, 5.546, 19.703], [8.082, 3.165, 18.181], [2.451, 1.413, 11.683]]}, "notes_on_the_results": {"known_limit": "Where our DFT code holds a lanthanide's 4f shell in the core, it uses pslibrary's PAW files with an added f projector. That projector was set by agreement with VASP, so a repeat in VASP isn't wholly independent. "}, "run_times": ["melt and quench of 2 cells with the learned potential PET-MAD, 64 runs (165 atoms): 2,134 to 5,197 s each on 4 vCPUs (AMD EPYC, Intel Xeon).", "r²SCAN relaxation in our DFT code, 128 runs (165 atoms): 143 to 984 s each on 16 vCPUs (AMD EPYC, Intel Xeon).", "HSE06 single point in our DFT code, 4 runs (165 atoms): 661 to 1,002 s each on 16 vCPUs (AMD EPYC, Intel Xeon)."]}